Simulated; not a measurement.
{"formula": "C6H18Si2Te", "space_group": "C2/c", "property": "effective masses", "method": {"name": "r²SCAN+rVV10 without spin–orbit coupling or phonons, as the bare bands' conductivity masses, averaged over each edge's carriers at 300 K", "program": "The DFT code and BoltzTraP2 26.3.1"}, "notes": ["A carrier's mass is the harmonic mean over directions.", "The distance to the next band is the least at one k-point, among the states within 0.1 eV of the edge.", "Spin–orbit coupling on its heavy atoms can change the masses markedly.", "Coordinates of k are in the reciprocal axes of the conventional cell.", "The remaining notes are on the crystal's structure and ground state.", "In a crystal of molecules, the gap in r²SCAN+rVV10 was typically 35 to 45% narrower than by G₀W₀ in our tests."], "caution": "Some of these results are doubtful; see the notes after them.", "structure": {"cell": {"a": 9.446, "b": 10.891, "c": 11.594, "beta": 103.93}, "sites": [["Si", "8f", 0.1883, 0.1157, 0.2099], ["C", "8f", 0.1033, 0.2432, 0.1092], ["C", "8f", 0.2025, 0.3236, 0.6455], ["C", "8f", 0.1943, 0.4795, 0.8637], ["H", "8f", 0.0259, 0.2973, 0.1445], ["H", "8f", 0.0461, 0.2071, 0.0226], ["H", "8f", 0.1195, 0.2599, 0.6612], ["H", "8f", 0.105, 0.4238, 0.8807], ["H", "8f", 0.1475, 0.3979, 0.5888], ["H", "8f", 0.147, 0.4431, 0.3076], ["H", "8f", 0.1894, 0.3054, 0.0961], ["H", "8f", 0.2422, 0.0152, 0.5516], ["H", "8f", 0.2296, 0.2257, 0.403], ["Te", "4e", 0, 0.9674, 0.25]], "relaxed_in": "r²SCAN+rVV10", "starting_structure": "a calculated one from the Materials Project"}, "values": {"electron_mass_mₑ": 1.7, "electron_masses_by_direction_mₑ": {"at 13° from the normal to the bc plane": 1.3, "along b": 1.7, "at 13° from c": 2.4}, "electron_density_of_states_mass_mₑ": 1.9, "effective_density_of_conduction_states_at_300_K_per_cm3": 6.5e+19, "conduction_bottom_at": "Γ", "distance_to_the_next_conduction_band_eV": 0.0, "hole_mass_mₑ": 4.0, "hole_masses_by_direction_mₑ": {"along b": 3.1, "at 16° from [10−1]": 3.2, "at 4° from [101]": 8.2}, "hole_density_of_states_mass_mₑ": 3.9, "effective_density_of_valence_states_at_300_K_per_cm3": 1.9e+20, "valence_top_at": "zone-boundary point k = (0, 1, 0)", "distance_to_the_next_valence_band_eV": 0.0}, "ground_state": {"method": "r²SCAN+rVV10", "program": "dft", "energy_above_hull_meV_per_atom": 28, "magnetic_order": "none"}, "notes_on_the_results": {"on_the_method": {"known_error": "We have no test on crystals of molecules or on bands as narrow as its holes', whose masses depend strongly on the functional, and whose real carriers often hop as small polarons."}}, "run_times": {"this_property": ["r²SCAN+rVV10 single point with band energies, 6 runs (54 atoms, 18 k-points): from 8 s (bands at 52 k-points) to 68 s (bands at 257 k-points) on 16 vCPUs, summing to 3.9 min.", "BoltzTraP2, band interpolation and Boltzmann transport (54 atoms, 6 bands, 531 irreducible k-points): 13 s on 4 vCPUs (Intel Xeon).", "Together these used 63 vCPU-minutes."]}}